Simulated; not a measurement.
{"formula": "Li6O(AsO4)Br", "space_group": "F-43m", "property": "refractive index and optical absorption", "method": {"name": "r²SCAN by independent particles, moved to HSE06's gap, without excitons, local fields, phonons or spin–orbit coupling", "program": "dft", "known_error": "In our tests on 54 crystals with direct gaps over 1.2 eV, it missed the refractive index measured below the gap by 3% on average, while Abbe numbers were about a quarter too high, and absorption near the edge was often only half the measured."}, "notes": ["The remaining notes are on the crystal's structure and ground state.", "The gap in r²SCAN is typically 20 to 30% too narrow, by our tests."], "structure": {"cell": {"a": 8.43}, "sites": [["Li", "24f", 0.2334, 0, 0], ["As", "4c", 0.25, 0.25, 0.25], ["O", "4a", 0, 0, 0], ["O", "16e", 0.3657, 0.3657, 0.3657], ["Br", "4d", 0.75, 0.75, 0.75]], "relaxed_in": "r²SCAN", "starting_structure": "a calculated one, made by putting other elements into a structure from the Materials Project or the Crystallography Open Database and relaxing it with the learned potential PET-OMat"}, "values": {"refractive_index_at_long_wavelengths": 1.69, "electronic_permittivity": 2.84, "refractive_index_at_589_nm": 1.71, "abbe_number": 49, "onset_of_direct_absorption_at_1_per_μm_eV": 5.67, "onset_above_band_gap_eV": 0.03, "onset_of_direct_absorption_at_10_per_μm_eV": 7.03, "direct_absorption_at_589_nm_per_μm": 0, "efficiency_of_an_ideal_solar_cell_0.5_μm_thick_by_direct_absorption_percent": 0.0}, "ground_state": {"method": "r²SCAN", "program": "dft", "energy_above_hull_meV_per_atom": 10, "magnetic_order": "none"}, "notes_on_the_results": {"notes": ["Every transition is moved up by 1.05 eV, which makes the least direct gap 5.65 eV, as in HSE06. That is also its band gap, to within 0.02 eV.", "The transition across r²SCAN's least direct gap, at Γ, is allowed: its Kane energy 2|p|²/m is 2.72 eV, as a mean over polarisations. That is summed over the 3 transitions within about 0.03 eV of the lowest.", "Up to 13 eV, the mean ε₂, smoothed by 0.1 eV, has 6 peaks, of which the lowest in energy and the most prominent are 1.8 at 7.8 eV, 4.3 at 9.1 eV, 5.3 at 10.6 eV and 4.7 at 11.8 eV.", "The onsets share the error of HSE06's gap. In our tests on crystals other than halides to which it gave 4 to 6 eV, HSE06 missed 14 measured band gaps by 0.4 eV on average, nearly always too narrow, and 28 edges of absorption by as much, either way."]}, "run_times": {"this_property": ["HSE06 single point with band energies (13 atoms, 4×4×4 k-mesh, bands at 1 k-point): 9 s on 16 vCPUs (AMD EPYC).", "r²SCAN single point with independent-particle optics (13 atoms, 5×5×5 k-mesh, 70 bands, k·p interpolation between the k-points): 19 s on 4 vCPUs (Intel Xeon).", "r²SCAN single point with independent-particle optics (13 atoms, 5×5×5 k-mesh, 1 k-point for the optics, 24 empty bands): 9 s on 4 vCPUs (Intel Xeon).", "Together these used 4.3 vCPU-minutes."]}}